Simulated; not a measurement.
{"formula": "Ti6Bi2As", "space_group": "P-62m", "property": "surface energy and work function", "of": {"face": "(1 1 -2 0)", "terminations": ["Ti, with 2 Ti at 0.39 Å, Ti at 0.78 Å and Bi2As at 1.74 Å beneath it as cut", "2 Ti, with Bi2As at 0.87 Å beneath it as cut"]}, "method": {"name": "r²SCAN on a slab", "program": "dft", "known_error": "In our r²SCAN tests, work functions were 0.2 eV too low on average and up to 0.7 (37 faces of 16 crystals), and five elements' mean surface energies within 21% of measurement; compounds' are untested."}, "notes": ["The surface stress is rough: in our test on one face of a metal, it went from 0.8 to 1.9 N/m with the mesh and the thickness.", "The cut breaks 21.6 Ti–Ti (2.99 to 3.39 Å), 17.3 Ti–Bi (2.83 to 2.95 Å) and 2.2 Ti–As (2.68 Å) bonds per nm², for the two new faces together.", "The slab's two sides differ, so its energy and stress are their means, and any pair of numbers is in the order of the terminations.", "The slab is bare and stoichiometric. A learned potential (PET-OMat) chose its cut and starting positions, from which r²SCAN relaxed it, with its middle held. A reconstruction may have been missed, and no other thickness was tried.", "The values leave out spin–orbit coupling."], "values": {"mean_surface_energy_J_per_m2": 1.34, "work_function_eV": [3.75, 3.24], "mean_tensile_surface_stress_averaged_over_directions_N_per_m": 0.2, "outer_atoms_move_out_from_slab_middle_A": [{"Ti": -0.02}, {"Ti": -0.31}]}, "structure": {"cell": {"a": 7.265, "c": 3.674}, "sites": [["Ti", "3f", 0.2388, 0, 0], ["Ti", "3g", 0.6308, 0, 0.5], ["Bi", "2c", "1/3", "2/3", 0], ["As", "1b", 0, 0, 0.5]], "relaxed_in": "r²SCAN", "starting_structure": "a calculated one from the Alexandria database", "slab": {"atoms": 27, "thickness_A": 10.9, "surface_cell": {"a": 3.67, "b": 12.58, "gamma": 90.0}}}, "ground_state": {"method": "r²SCAN", "program": "dft", "energy_above_hull_meV_per_atom": 30, "magnetic_order": "none"}, "run_times": {"this_property": ["The learned potential PET-OMat, first guess at the structure, which DFT may not use (9 atoms): 10 s on 4 vCPUs (AMD EPYC).", "The learned potential PET-OMat, screening and relaxations of candidate slabs, 3 runs (at most 112 atoms): from 32 s (1 face) to 2.8 min (10 faces) on 16 vCPUs, summing to 4.2 min.", "r²SCAN relaxation in a fixed cell, 3 runs (cell with vacuum): from 28 s (27 atoms, 25 k-points, 4 steps) to 70 s (27 atoms, 30 k-points, 6 steps) on 16 vCPUs (Intel Xeon), summing to 2.4 min.", "r²SCAN single point, 3 runs (cell with vacuum): from 34 s (18 atoms, 120 k-points) to 69 s (27 atoms, 64 k-points) on 16 vCPUs (Intel Xeon), summing to 2.6 min.", "r²SCAN single point, 3 runs (9 atoms): from 40 s (1,152 k-points) to 2.2 min (1,350 k-points) on 4 vCPUs (Intel Xeon), summing to 5.1 min.", "Together these used 2.8 vCPU-hours.", "These runs were for 3 cuts of its faces together."]}}